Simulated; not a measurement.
{"formula": "SrCa2Ge6", "space_group": "P6/mmm", "property": "relaxed structure and formation energy", "method": {"name": "r²SCAN", "program": "dft", "known_error": "On alloys and other crystals with few anions or none in our tests, it missed measured formation enthalpies by 0.05 eV per atom and volumes by 1.5% on average. Its competing phases and elements may have used any of our builds. Put on one zero, their energies agreed within 0.13 meV per atom in nine of ten, but about one magnetic run in fifty ended in another state."}, "notes": ["A learned potential took the relaxation's first steps, and DFT finished it. No distortion of lower symmetry was looked for, except any that an order of spins or orbitals brings, so the crystal may be unstable against one.", "The hull is built from a list of measured and predicted phases of these elements, in the same method. Most of those were relaxed by a learned potential and then loosely by DFT, which in a few left the potential's cell as it was.", "The states at the Fermi level are averaged over about 0.1 eV.", "The formation energy is relative to fcc Sr (ferromagnetic in r²SCAN, unlike the real metal; the moments lower that metal by about 8 meV per Sr atom), fcc Ca and diamond Ge.", "Our list of phases has no other structure of this formula, so none was compared."], "structure": {"cell": {"a": 7.612, "c": 4.306}, "sites": [["Sr", "1a", 0, 0, 0], ["Ca", "2c", "1/3", "2/3", 0], ["Ge", "6k", 0.3364, 0, 0.5]], "relaxed_in": "r²SCAN", "before_relaxation": {"source": "a calculated one from the Alexandria database", "space_group": "P6/mmm", "cell": {"a": 7.697, "c": 4.325}, "sites": [["Sr", "1a", 0, 0, 0], ["Ca", "2c", "1/3", "2/3", 0], ["Ge", "6k", 0.3357, 0, 0.5]]}}, "values": {"formation_energy_eV_per_atom": -0.423, "energy_above_hull_meV_per_atom": 141, "cohesive_energy_eV_per_atom": 3.67, "band_gap_eV": 0.0, "states_at_fermi_level_per_eV_per_atom": 0.41, "unenhanced_sommerfeld_coefficient_mJ_per_K2_per_mol_of_atoms": 0.96, "density_g_per_cm3": 4.64, "volume_Å3_per_atom": 24.01, "magnetic_order": "none", "dimensions_of_bonding": 3, "is_polar": false, "nearest_neighbours_Å": {"Ge–Ge": 2.49, "Ca–Ge": 3.32, "Sr–Ge": 3.35}, "neighbours": {"Sr": "12 Ge at 3.35 Å", "Ca": "12 Ge at 3.32 Å", "Ge": "3 Ge (1 at 2.49 and 2 at 2.56 Å), 4 Ca at 3.32 Å and 2 Sr at 3.35 Å"}, "lowest_mixture_of_other_formulas": [{"formula": "CaGe2", "space_group": "R-3m", "share_of_atoms": 0.667, "formation_energy_eV_per_atom": -0.56, "structure_is_from": "the Materials Project"}, {"formula": "SrGe2", "space_group": "P-3m1", "share_of_atoms": 0.333, "formation_energy_eV_per_atom": -0.572, "structure_is_from": "the Materials Project"}], "energy_above_that_mixture_meV_per_atom": 141}, "notes_on_the_results": {"notes": ["No moments survive from a start with parallel spins."]}, "run_times": {"relaxation_and_ground_state": ["The learned potential PET-MAD, first guess at the structure, which DFT may not use (9 atoms): 10 s on 4 vCPUs (AMD EPYC).", "r²SCAN single point, 4 runs (9 atoms): from 11 s (200 k-points, light settings) to 21 s (588 k-points) on 4 vCPUs (Intel Xeon), summing to 67 s.", "r²SCAN relaxation (9 atoms, 225 k-points, 4 steps): 20 s on 4 vCPUs (Intel Xeon).", "r²SCAN relaxation (9 atoms, 588 k-points, 4 steps): 14 s on 16 vCPUs (Intel Xeon).", "r²SCAN single point with band energies (9 atoms, 225 k-points, bands at 116 k-points): 13 s on 16 vCPUs (Intel Xeon).", "Together these used 14 vCPU-minutes."]}}